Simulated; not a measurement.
{"formula": "SrMgCl4", "space_group": "I4_1/a", "property": "relaxed structure and formation energy", "method": {"name": "r²SCAN+rVV10", "program": "dft"}, "notes": ["A learned potential took the relaxation's first steps, and DFT finished it. No distortion of lower symmetry was looked for, except any that an order of spins or orbitals brings, so the crystal may be unstable against one.", "The hull is built from a list of measured and predicted phases of these elements, in the same method. Most of those were relaxed by a learned potential and then loosely by DFT, which in a few left the potential's cell as it was.", "The formation energy is relative to fcc Sr (ferromagnetic in r²SCAN+rVV10, unlike the real metal; the moments lower that metal by about 8 meV per Sr atom), hcp Mg and Cl₂ molecules.", "Our list of phases has no other structure of this formula, so none was compared.", "The gap of a halide in r²SCAN+rVV10 is typically 25 to 35% too narrow, by our tests."], "values": {"formation_energy_eV_per_atom": -2.548, "energy_above_hull_meV_per_atom": 32, "cohesive_energy_eV_per_atom": 4.05, "band_gap_eV": 6.0, "gap_is_direct": true, "least_direct_gap_eV": 6.0, "density_g_per_cm3": 2.74, "volume_Å3_per_atom": 25.65, "magnetic_order": "none", "dimensions_of_bonding": 3, "is_polar": false, "nearest_neighbours_Å": {"Mg–Cl": 2.36, "Sr–Cl": 2.96}, "neighbours": {"Sr": "8 Cl (4 at 2.96 and 4 at 3.03 Å) [SrCl₈ triangular dodecahedron]", "Mg": "4 Cl at 2.36 Å [MgCl₄ tetrahedron, angles 105 to 119°]", "Cl": "1 Mg at 2.36 Å and 2 Sr at 2.96 and 3.03 Å"}, "lowest_mixture_of_other_formulas": [{"formula": "MgCl2", "space_group": "R-3m", "share_of_atoms": 0.5, "formation_energy_eV_per_atom": -2.229, "structure_is_from": "the Materials Project"}, {"formula": "SrCl2", "space_group": "Pnma", "share_of_atoms": 0.5, "formation_energy_eV_per_atom": -2.932, "structure_is_by_analogy": true}], "energy_above_that_mixture_meV_per_atom": 32}, "structure": {"origin_choice": 2, "cell": {"a": 6.585, "c": 14.195}, "sites": [["Sr", "4a", 0, 0.25, 0.125], ["Mg", "4b", 0, 0.25, 0.625], ["Cl", "16f", 0.1656, 0.0102, 0.2904]], "relaxed_in": "r²SCAN+rVV10", "before_relaxation": {"source": "a calculated one, made by putting other elements into a structure from the Materials Project or the Crystallography Open Database and relaxing it with the learned potential PET-OMat", "space_group": "I4_1/a", "origin_choice": 2, "cell": {"a": 6.656, "c": 14.593}, "sites": [["Sr", "4a", 0, 0.25, 0.125], ["Mg", "4b", 0, 0.25, 0.625], ["Cl", "16f", 0.1644, 0.0114, 0.2925]]}}, "notes_on_the_results": {"notes": ["Through its 8 Cl, Sr shares edges with 4 Sr, and corners with 8 Mg. Through its 4 Cl, Mg shares corners with 8 Sr.", "The SrCl₂ in the mixture lies 9 meV per atom below a measured form, which is in space group Fm-3m (COD 1541509).", "The relaxed crystal is itself among the listed phases, one built by analogy with a form of SrZnCl₄.", "No moments survive from a start with parallel spins.", "The band gap is direct, at Γ. The valence bands are as high at the zone-boundary point k = (0, 0, 1), to within 0.01 eV. Here k is in the reciprocal axes of the conventional cell."], "on_the_method": {"known_error": "On compounds with a large volume per atom in our tests, it missed measured formation enthalpies by 0.06 eV per atom and volumes by 1.7% on average. Its competing phases and elements may have used any of our builds. Put on one zero, their energies agreed within 0.13 meV per atom in nine of ten, but about one magnetic run in fifty ended in another state."}}, "run_times": {"relaxation_and_ground_state": ["The learned potential PET-MAD, first guess at the structure, which DFT may not use (12 atoms): 13 s on 4 vCPUs (Intel Xeon).", "r²SCAN+rVV10 single point, 2 runs (12 atoms): 10 s (128 k-points) and 15 s (32 k-points, spin-polarised) on 4 vCPUs (Intel Xeon).", "r²SCAN+rVV10 relaxation (12 atoms, 32 k-points, 5 steps): 14 s on 4 vCPUs (Intel Xeon).", "r²SCAN+rVV10 single point with band energies (12 atoms, 32 k-points, bands at 49 k-points): 5 s on 16 vCPUs (Intel Xeon).", "r²SCAN+rVV10 single point with band energies (12 atoms, 32 k-points, bands at 6 k-points): 8 s on 4 vCPUs (Intel Xeon).", "Together these used 5.3 vCPU-minutes."]}}